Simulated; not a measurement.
{"material": "ZrO2 with Al on 6.25% of the cation sites and compensating vacancies on 1.56% of the O sites, as a (001) film at +2% biaxial strain", "series": ["Fluorite oxides with 2 Al on cation sites and 1 anion vacancy, in a cell of 32 formula units, as a (001) film at +2% strain: the host changes", "ZrO2 with 2 Al on cation sites and 1 anion vacancy, in a cell of 32 formula units, as a (001) film: the strain changes", "ZrO2 with 2 X on cation sites and 1 anion vacancy, in a cell of 32 formula units, as a (001) film at +2% strain: the element X changes", "ZrO2 with 2n Al on cation sites and n anion vacancies, in a cell of 32 formula units, as a (001) film at +2% strain: the number n changes"], "method": "Plane-wave PAW DFT in our DFT code, with static nuclei, in a neutral periodic cell of 32 formula units, Zr30Al2O63. Structures were searched with the learned potential PET-MAD, which also proposed the steps, and relaxed on r²SCAN+rVV10's forces at the k-point (¼, ¼, ¼). Values in r²SCAN, PBEsol and LDA are each relaxed again in that functional, on its own lattice, and HSE06's are single points on the r²SCAN+rVV10 structures. Energies, gaps and charges are taken on four k-points that include Γ, after a search for lower electronic states, which also tries spin in the main method, and in the others if the gap is narrow. A gap is between the last filled and the first empty level there, a defect's included. The smooth cutoff is centred at 570 eV, or 510 eV in HSE06. The film is a bulk cell with no surfaces, whose plane is held at this strain from the same composition's stress-free polar phase (positive is tensile). It can stretch and shear out of that plane. The polar phase's long axis is a, its polar and spacer layers alternate along b, and its polar axis is c. Space groups are those of the pure oxides. The starting state was tested for a plateau by relaxing its atoms further, towards 0.001 eV/Å, and then its cell if they moved, and any fall of over 0.5 meV per formula unit was kept. The reversed states and any minimum on a route weren't tested so. The cations are in one fixed quasi-random arrangement. Coordinations are Hoppe's effective ones, with their weighted bond lengths. The dopants' and vacancies' sites aren't searched again in the reversed state, so it can differ in energy. Uniform reversal is a climbing elastic band on which the rows of anions along c are held in step, as is the ions' net shift along a and b. The atoms are otherwise free. A barrier is its top over the starting state. That top wasn't tested for a second unstable direction, so a lower way may lie beside it. The polarisation is half the charge that a reversal moves along c, by Berry phases. Those phases, and the images' and the reversed state's energies, are at (¼, ¼, ¼). The steepest slope is the field along c at which the band's own path would run downhill throughout. Nothing is relaxed in a field, so it only estimates the intrinsic coercive field. Real films switch by nuclei and moving walls, at lower fields. The free path holds no atoms, and its barrier depends on the cell's size. It was searched with PET-MAD, on which its way between the saddles rests. The other methods have only the saddle that is highest in the main one.", "known_errors": ["The checks against measurements give mean differences, for r²SCAN+rVV10 unless another method is named. Our marks were set beforehand. A value's is in brackets, and changes between compositions or stresses have to be within 50% of their size, with 80% going the right way.", "The polarisation by the tetragonal route, against spontaneous ones inferred from Y-doped HfO2 films: 12% off on 3 values (mark 20%). This met our marks.", "That polarisation, against √3 times the remanent one of (111) HfO2 films with Ce, Y or Zr: 2.1 times as large on 5 values (mark 20%); the changes are 46% off; 2 of 2 go the right way. This missed our marks. A remanent value counts only the part of a film that is polar and switches.", "The steepest slope of a uniform reversal's energy against its polarisation, on the route where it's least, against the coercive fields along c of (111) HfO2 films with Ce, Y or Zr: 7.7 times as large on 5 values (mark 50%). This missed our marks. Films switch by nuclei and moving walls.", "Barriers have no measured values. Other dopants weren't checked, nor the effects of vacancies or strain.", "VASP's r²SCAN+rVV10 differs by 4% on 22 barriers (of 74 meV per formula unit on average).", "In undoped crystals, on 24 barriers (of 106 meV per formula unit on average), the differences from the RPA are 5% for r²SCAN+rVV10, 7% for r²SCAN, 5% for PBEsol, 9% for LDA and 12% for HSE06.", "The free path is searched twice, the second time harder, and the lower sound one is kept. ", "Our DFT code warns that the Berry phases' mesh is coarse, but 2×2×4 k-points changed 15 polarisations by 0.3% at most.", "Another quasi-random arrangement of the dopants changed 48 uniform barriers by 11% on average, and 37 meV per formula unit at most."], "doubts": ["Some of these results are doubtful; see the notes after them."], "starting_state": {"r²SCAN+rVV10": {"a_b_c_A": [5.362, 5.145, 5.012], "angles_deg": [90.4, 90.1, 90.0], "volume_per_cation_site_A3": 34.56, "by_element": {"Al": {"coordination": 4.8, "bond_A": 1.891, "bader_charge_e": 2.59}, "Zr": {"coordination": 6.3, "bond_A": 2.143, "bader_charge_e": 2.69}, "O": {"coordination": 3.1, "bond_A": 2.123, "bader_charge_e": -1.36}}, "mean_anion_shifts_from_fluorite_A": {"tetragonal_along_a": 0.386, "polar_along_c": 0.203, "antipolar_along_c": 0.227}, "mean_stress_in_the_plane_GPa": 7.2}, "gap_eV": {"r²SCAN+rVV10": 3.93, "HSE06": 5.05}}, "uniform_reversal": {"by the tetragonal structure": {"motion": "The threefold oxygens go back through their fluorite sites, and the same layers end polar.", "no_band_to_a_reversed_state": "In r²SCAN+rVV10 the reversed state relaxed to a structure nearer to the monoclinic phase. It ended 0.16 Å rms from the pure monoclinic phase, with 0 atoms over 0.7 Å from its sites, and 19% of the way to the Pbcn phase."}, "with the layers changing roles": {"motion": "The spacer layers turn polar as the polar ones turn into spacers. Halfway is the Pbcn structure, or the tetragonal one where the antipolar shift vanishes.", "no_band_to_a_reversed_state": "In r²SCAN+rVV10 the reversed state relaxed to a structure nearer to the monoclinic phase. It ended 0.15 Å rms from the pure monoclinic phase, with 0 atoms over 0.7 Å from its sites, and 17% of the way to the tetragonal phase."}, "across the cation planes": {"motion": "The threefold oxygens go on through a plane of cations, by the Pbcm structure. That moves charge the opposite way to the other two routes.", "barrier_meV_per_formula_unit": {"r²SCAN+rVV10": 158.0, "LDA": 143.5, "HSE06": 192.5}, "polarisation_uC_per_cm2": {"r²SCAN+rVV10": 79.2, "LDA": 77.8}, "steepest_slope_as_a_field_there_and_back_MV_per_cm": {"r²SCAN+rVV10": [15.6, 17.4], "LDA": [14.9, 16.0]}, "reversed_state's_energy_meV_per_formula_unit": {"r²SCAN+rVV10": 12.6, "LDA": 14.8}, "r²SCAN+rVV10": {"anions'_mean_travel_against_the_cations_A": 0.847, "effective_charge_of_an_anion_over_that_travel_e": -2.05, "images": {"charge_switched_uC_per_cm2": [0.0, 8.7, 18.0, 31.2, 46.1, 62.8, 80.2, 97.7, 113.1, 126.9, 139.5, 148.5, 154.6, 158.5], "energy_meV_per_formula_unit": [0.0, 9.0, 37.3, 76.5, 116.5, 146.9, 158.0, 146.2, 118.2, 84.6, 39.1, 20.0, 15.1, 12.6], "largest_force_left_eV_per_A": 0.05}}, "top": {"r²SCAN+rVV10": {"a_b_c_A": [5.362, 5.145, 4.898], "angles_deg": [90.5, 90.0, 90.0], "volume_per_cation_site_A3": 33.77, "by_element": {"Al": {"coordination": 4.8, "bond_A": 1.892, "bader_charge_e": 2.58}, "Zr": {"coordination": 6.3, "bond_A": 2.157, "bader_charge_e": 2.67}, "O": {"coordination": 3.1, "bond_A": 2.124, "bader_charge_e": -1.36}}, "mean_anion_shifts_from_fluorite_A": {"tetragonal_along_a": 0.36, "polar_along_c": 0.61, "antipolar_along_c": 0.639}, "mean_stress_in_the_plane_GPa": 10.0}, "gap_eV": {"r²SCAN+rVV10": 3.5, "HSE06": 4.63}}}}, "lowest_free_path_found": {"search": "PET-MAD relaxed 2 paths, towards 1 reversed state. The one that was kept, by its r²SCAN+rVV10 top, began as the route across the cation planes, taken by single rows of oxygen. It has 9 high summits in PET-MAD, of which r²SCAN+rVV10 refined 1.", "barrier_meV_per_formula_unit": {"r²SCAN+rVV10": 56.1, "PBEsol": 48.2, "LDA": 47.2, "HSE06": 57.8}, "PET-MAD": {"deepest_well_on_the_way_under_both_polar_states_meV_per_formula_unit": 28}, "r²SCAN+rVV10": {"barrier_eV_per_cell": 1.8, "barrier_over_the_lowest_uniform_one": 0.36, "rows_of_oxygen_at_the_top": {"under a fifth of the way": 0, "on their way": 4, "over four fifths of the way": 4}}, "top": {"r²SCAN+rVV10": {"a_b_c_A": [5.362, 5.145, 5.032], "angles_deg": [92.7, 90.7, 90.0], "volume_per_cation_site_A3": 34.66, "by_element": {"Al": {"coordination": 4.0, "bond_A": 1.852, "bader_charge_e": 2.58}, "Zr": {"coordination": 6.5, "bond_A": 2.153, "bader_charge_e": 2.68}, "O": {"coordination": 3.2, "bond_A": 2.129, "bader_charge_e": -1.36}}, "mean_anion_shifts_from_fluorite_A": {"tetragonal_along_a": 0.26, "polar_along_c": 0.854, "antipolar_along_c": 0.84}, "mean_stress_in_the_plane_GPa": 8.4}, "gap_eV": {"r²SCAN+rVV10": 4.1, "HSE06": 5.21}}}, "changes": {"from": "ZrO2 with Al on 6.25% of the cation sites and compensating vacancies on 1.56% of the O sites, as a (001) film at 0% biaxial strain", "the barrier to uniform reversal across the cation planes, in meV per formula unit": {"r²SCAN+rVV10": 26.0, "LDA": 17.2, "HSE06": 27.0, "methods_agree_on_the_sign": "yes among these, but the polar phase isn't kept in r²SCAN, and there is no value in PBEsol"}, "the barrier on the lowest free path found, in meV per formula unit": {"r²SCAN+rVV10": 35.3, "PBEsol": 27.4, "LDA": 24.9, "HSE06": 39.2, "methods_agree_on_the_sign": "yes among these, but the polar phase isn't kept in r²SCAN", "note": "The two paths lead to different reversed states, by different routes, which the methods can rank differently."}, "the polarisation that reverses across the cation planes, in μC/cm²": {"r²SCAN+rVV10": 5.6, "LDA": 5.9, "methods_agree_on_the_sign": "yes among these, but the polar phase isn't kept in r²SCAN, and there is no value in PBEsol"}}, "r²SCAN+rVV10_structure_at_the_top_across_the_cation_planes": {"cell_A": [[10.723, 0.0, 0.0], [0.0, 10.289, 0.0], [0.003, -0.084, 9.795]], "fractional_positions": {"Al": "0.9891 0.0366 0.9698; 0.2276 0.4827 0.2963", "Zr": "0.0164 0.0011 0.4731; 0.9873 0.2383 0.2217; 0.9827 0.2377 0.7213; 0.0217 0.5108 0.9632; 0.0085 0.5072 0.4689; 0.9921 0.7383 0.2222; 0.9869 0.7452 0.7139; 0.2335 0.0117 0.2411; 0.2347 0.0083 0.7049; 0.2580 0.2331 0.9679; 0.2711 0.2412 0.4773; 0.2315 0.5055 0.7096; 0.2734 0.7088 0.9762; 0.2665 0.7394 0.4627; 0.5104 0.0154 0.9764; 0.5202 0.0063 0.4710; 0.4814 0.2447 0.2264; 0.4850 0.2418 0.7247; 0.5187 0.5050 0.9640; 0.5169 0.5098 0.4624; 0.4847 0.7391 0.2194; 0.4843 0.7399 0.7145; 0.7353 0.0100 0.2158; 0.7337 0.0104 0.7232; 0.7666 0.2445 0.9736; 0.7641 0.2386 0.4726; 0.7369 0.5130 0.2083; 0.7356 0.5127 0.7255; 0.7772 0.7534 0.9707; 0.7635 0.7359 0.4691", "O": "0.1169 0.1192 0.0946; 0.1270 0.1532 0.3508; 0.1255 0.1545 0.5973; 0.1165 0.1218 0.8514; 0.0680 0.4168 0.2551; 0.1980 0.4295 0.4852; 0.0531 0.4232 0.7302; 0.1930 0.4156 0.9603; 0.1185 0.6561 0.0874; 0.1316 0.6370 0.3421; 0.1222 0.6481 0.5894; 0.1304 0.6468 0.8379; 0.0610 0.9171 0.2661; 0.2068 0.9324 0.4773; 0.0590 0.9223 0.6885; 0.3672 0.1072 0.1029; 0.3786 0.1030 0.3523; 0.3808 0.1018 0.5978; 0.3685 0.0986 0.8480; 0.3065 0.3329 0.2536; 0.4499 0.3275 0.4809; 0.3039 0.3207 0.7138; 0.4385 0.3233 0.9682; 0.3913 0.6047 0.0851; 0.3691 0.5909 0.3348; 0.3752 0.6039 0.5857; 0.3754 0.5958 0.8352; 0.3033 0.8267 0.2291; 0.4476 0.8211 0.4657; 0.3059 0.8278 0.7198; 0.4173 0.8425 0.9771; 0.6219 0.1539 0.0975; 0.6257 0.1476 0.3466; 0.6260 0.1489 0.5979; 0.6226 0.1478 0.8483; 0.5597 0.4237 0.2171; 0.6937 0.4218 0.4722; 0.5577 0.4246 0.7351; 0.6998 0.4309 0.9743; 0.6308 0.6564 0.0919; 0.6258 0.6473 0.3411; 0.6243 0.6451 0.5933; 0.6250 0.6557 0.8450; 0.5558 0.9245 0.2249; 0.6972 0.9210 0.4756; 0.5561 0.9222 0.7170; 0.6869 0.9274 0.9786; 0.8728 0.1033 0.0929; 0.8761 0.1044 0.3447; 0.8731 0.1005 0.5970; 0.8733 0.1055 0.8481; 0.8119 0.3303 0.2144; 0.9412 0.3257 0.4860; 0.8056 0.3284 0.7326; 0.9497 0.3253 0.9798; 0.8806 0.6071 0.0917; 0.8752 0.6024 0.3423; 0.8712 0.6016 0.5960; 0.8798 0.6099 0.8460; 0.8121 0.8298 0.2119; 0.9399 0.8190 0.4809; 0.8075 0.8297 0.7375; 0.9612 0.8622 0.9698"}}, "notes_on_the_results": {"doubts": ["The cell that is listed as the polar phase is strongly distorted, and lies 26% of the way to the tetragonal phase. The other energies count from it.", "In r²SCAN, the polar phase distorted past our own limits for counting it as that phase, or changed its variant. It ended 0.28 Å rms from the pure polar phase, with 4 atoms over 0.7 Å from its sites, and 34% of the way to the monoclinic phase.", "In PBEsol, the reversed state of the route across the cation planes distorted past our own limits for counting it as that phase, or changed its variant. It ended 0.39 Å rms from the pure polar phase, with 9 atoms over 0.7 Å from its sites, and 42% of the way to the monoclinic phase."]}, "run_times": ["tighter r²SCAN+rVV10 relaxations of the phases in our DFT code, 5 runs (95 atoms): 48 to 83 s each on 8 vCPUs (AMD EPYC, Intel Xeon).", "one route's r²SCAN+rVV10 relaxations and elastic bands in our DFT code, with starts and steps from PET-MAD, 3 runs (95 atoms): 430 to 2,659 s each on 8 vCPUs (Intel Xeon).", "a search for paths with PET-MAD, and its r²SCAN+rVV10 saddles in our DFT code, 2 runs (95 atoms): 506 to 764 s each on 16 vCPUs (AMD EPYC).", "r²SCAN+rVV10 single points in our DFT code, with a search for lower electronic states and Bader charges (95 atoms): 1,213 s on 8 vCPUs (Intel Xeon).", "the phases, bands and saddle relaxed again in r²SCAN, in our DFT code, with steps from PET-MAD (95 atoms): 482 s on 8 vCPUs (Intel Xeon).", "tighter r²SCAN relaxations of the phases in our DFT code (95 atoms): 312 s on 8 vCPUs (Intel Xeon).", "r²SCAN single points in our DFT code, with a search for lower electronic states (95 atoms): 327 s on 8 vCPUs (Intel Xeon).", "the phases, bands and saddle relaxed again in PBEsol, in our DFT code, with steps from PET-MAD (95 atoms): 425 s on 8 vCPUs (Intel Xeon).", "tighter PBEsol relaxations of the phases in our DFT code (95 atoms): 135 s on 8 vCPUs (Intel Xeon).", "PBEsol single points in our DFT code, with a search for lower electronic states (95 atoms): 63 s on 8 vCPUs (AMD EPYC).", "the phases, bands and saddle relaxed again in LDA, in our DFT code, with steps from PET-MAD (95 atoms): 720 s on 8 vCPUs (Intel Xeon).", "tighter LDA relaxations of the phases in our DFT code (95 atoms): 121 s on 8 vCPUs (Intel Xeon).", "LDA single points in our DFT code, with a search for lower electronic states (95 atoms): 103 s on 8 vCPUs (Intel Xeon).", "HSE06 single points in our DFT code, with a search for lower electronic states (95 atoms): 1,462 s on 16 vCPUs (AMD EPYC).", "r²SCAN+rVV10 single points in our DFT code, with a search for lower electronic states and Berry phases (95 atoms): 698 s on 8 vCPUs (Intel Xeon).", "LDA single points in our DFT code, with a search for lower electronic states and Berry phases (95 atoms): 102 s on 8 vCPUs (AMD EPYC)."]}